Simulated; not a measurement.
{"formula": "Ac3Cu2GaO9", "space_group": "P-3m1", "property": "magnetic ground state among collinear orders", "method": {"name": "r²SCAN", "program": "dft", "known_error": "On insulators without a U in our tests, it told rightly whether a magnet has a net moment or is an antiferromagnet in 124 of 135, missed measured ordered moments by 0.4 μB on average, and gave an order to 9 of 22 that really have none."}, "notes": ["The moments are spins alone, and a site's is that within a sphere whose radius is about 0.4 of its atom's shortest bond.", "A label such as O2 counts that element's sites, in the structure's order.", "The values with spin–orbit coupling rest on a further run, with no atom moved and the spins started along c. All the others leave it out."], "caution": "Some of these results are doubtful; see the notes after them.", "structure": {"cell": {"a": 5.559, "c": 6.793}, "sites": [["Cu", "2d", "1/3", "2/3", 0.3343], ["Ga", "1a", 0, 0, 0], ["Ac", "1b", 0, 0, 0.5], ["Ac", "2d", "1/3", "2/3", 0.8327], ["O", "3f", 0.5, 0, 0.5], ["O", "6i", 0.1662, 0.8338, 0.1664]], "relaxed_in": "r²SCAN", "starting_structure": "a calculated one from the Alexandria database"}, "values": {"magnetic_order": "antiferromagnetic", "kind_of_order_is_decided_in_this_method": true, "net_moment_μB_per_formula_unit": 0.0, "site_moments_μB": {"Cu": [0.78, -0.78], "O2": [0.09, -0.09]}, "with_spin_orbit": {"sizes_of_spin_moments_μB": {"Cu": 0.78}}, "without_it_on_the_same_k_points": {"sizes_of_spin_moments_μB": {"Cu": 0.78}}, "list_of_orders": [{"order": "the ground state's order (spins opposed in all of the Cu–Cu pairs at 3.91 Å and 1/3 at 5.56 Å)", "energy_meV_per_magnetic_atom": -110}, {"order": "spins opposed in all of the Cu–Cu pairs at 3.91 Å and none at 5.56 Å", "energy_meV_per_magnetic_atom": -93}, {"order": "spins opposed in 2/3 of the Cu–Cu pairs at 3.91 Å and 2/3 at 5.56 Å", "energy_meV_per_magnetic_atom": -24}, {"order": "spins opposed in 2/3 of the Cu–Cu pairs at 3.91 Å and 5/9 at 5.56 Å", "energy_meV_per_magnetic_atom": -18.2}, {"order": "no moments", "energy_meV_per_magnetic_atom": 0}]}, "ground_state": {"method": "r²SCAN", "program": "dft", "energy_above_hull_meV_per_atom": 22}, "notes_on_the_results": {"notes": ["By their coarse meshes of k-points, the list's energies can be several meV off.", "Spins are opposed in all of the Cu–Cu pairs at 3.92 Å and in 1/3 at 5.56 Å. The spins form alternating (001) layers, 2.2 to 4.5 Å apart. The pairs that O bridges at over 140° are Cu–O–Cu at 3.92 Å (180°), all opposed.", "This is the lowest state found from 11 collinear starts. The list's distances and energies, per Cu, are from rougher runs with fewer k-points, on the structure relaxed from parallel spins. With the two compared states relaxed and with the full k-points, this state lies 115 meV per Cu below the state without moments. In the list, the states at −24, −18.2 and 0 are metals.", "Without a U, the gap in r²SCAN of a compound with moments on an open d shell can be several times too narrow."]}}